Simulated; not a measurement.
{"material": "Cr₃Si on BeTe(001)", "family": "semiconductors under one contact", "design": {"semiconductor": "BeTe", "face": "(001)", "contact": "Cr3Si"}, "name": "Cr₃Si on BeTe(001)", "semiconductor": "BeTe", "semiconductor_face": "(001)", "contact": "Cr3Si", "contact_structure": "A15", "contact_space_group": "Pm-3n", "spin": "none, so any magnetic order is left out", "terminating_element": null, "segregated_element": null, "method": "Periodic cells of alternating semiconductor and contact, each with two interfaces and its own orientation of the contact, which takes the strain. The learned potential PET-MAD chose each cell's endings and arrangement. Our DFT code then relaxed all but the semiconductor's middle in r²SCAN (PAW, 480 eV). A barrier joins r²SCAN's Fermi level to the bulk's HSE06 band edges through the electrostatic potential in that middle, with spin–orbit coupling in the valence edge. It and the interface energy are means of the cell's two interfaces. The interface energy is against the bulk semiconductor and the strained contact, whose strain energy is the learned potential's, at the chemical potentials given, which are in the middle of any range that is left free, and against the pure element for any added atoms. That with no reservoir has each cell at the potentials that favour it least, of those that the two crystals allow. A relaxation has settled once its forces are under 0.12 eV/Å and the next step promises under 0.03 eV, or once they are under 0.35 eV/Å and two steps have gained under 0.03 eV.", "check_against_measurements": {"summary": "The calculated electron barriers were compared with 84 published values, for cleanly laid metals and a few silicides on 16 semiconductors, and their difference between two semiconductors under one contact was 0.42 eV off (root mean square), or 0.38 eV without two partly finished cases. Diamond, SiC, GaN and ZnO were then set aside, as their barriers had been 0.6 to 1.2 eV off in separate checks of changing the contact, and on the other eleven it was 0.30 eV off, against 0.58 eV for predicting none, with barriers that were 0.16 eV too low on average, and nearly 0.4 eV on ZnS, ZnTe and CdTe. The difference between two contacts on one III–V crystal was worse than predicting none, and so was that between two nitrides or other such compounds on Si or Ge. On Ge, counting a later comparison, six of the seven contacts that were calculated under 0.35 eV measure 0.49 to 0.60. The ordered alloys, InAs, GaSb, AlSb, AlP, BP, BAs, BeTe, CdSe, the polar faces of CdS, compound contacts on any of these but Si and Ge, hole barriers, interface energies and the effect of changing the face are unchecked.", "properties": {"electron barrier": {"bar": "missed, with an error in a change of 0.42 eV, against a bar of 0.40 and 1.50 for predicting no change, once two partly finished cases are counted", "least_change_taken_as_resolved": "0.45 eV"}}, "failed": {"a barrier's change between two contacts on one III–V crystal": "an error in a change of 0.22 eV, against a bar of 0.40 and 0.17 for predicting no change", "a barrier's change between two nitrides or other such compounds on Si or Ge": "an error in a change of 0.36 eV, against a bar of 0.40 and 0.26 for predicting no change"}}, "notes": ["with one cell, the barrier is that of the arrangement found, and another search could give a different one", "every interface is clean and at 0 K; the search lets the outer 3 to 4 Å of each crystal mix, which for a reactive metal can take up most or all of the contact, as that may be only 11 Å thick", "the search is short and can miss the lowest arrangement, and the barriers have no image lowering or band bending", "the k-mesh is shifted to leave out the zone's centre, so states at a band's very edge aren't sampled; a negative barrier means that the Fermi level lies in the band, and its size is rough", "VASP supplied the band edges' small steps from the k-mesh to the true extrema, and the spin–orbit shift"], "caution": "Some of these results are doubtful; see the notes after them.", "electron_barrier_eV": 2.3, "hole_barrier_eV": 0.1, "hse06_band_gap_eV": 2.41, "interface_energy_J_per_m2": 2.49, "interface_energy_with_no_reservoir_J_per_m2": 2.87, "values_are": "means over the cells", "cells_without_a_result": 0, "barrier_standard_error_eV": 0.14, "barrier_standard_error_is": "from the difference between a cell's two interfaces", "chemical_potentials_against_the_elements_eV": {"Be": -0.47, "Te": -0.47, "Cr": -0.23, "Si": -0.7}, "cells": [{"contact_face": "(100)", "contact_strains_percent": [-0.1, -0.1], "area_angstrom2": 80.1, "formula": "Be39Cr68Si24Te45", "electron_barrier_eV": 2.3, "hole_barrier_eV": 0.1, "interface_energy_J_per_m2": 2.49, "rough_electron_barriers_at_the_semiconductors_upper_and_lower_faces_from_the_field_in_its_middle_eV": [2.16, 2.45], "k_mesh": [4, 4, 1], "largest_force_eV_per_angstrom": 0.09, "relaxation_settled": true, "thickest_mixed_layer_angstrom": 0.0, "contact_atoms": 92, "contact_atoms_over_3.6_angstrom_from_the_semiconductors": 65, "structure_from_the_learned_potential": {"lattice_angstrom": [[4.002, 8.005, 0.0], [-8.005, 4.002, 0.0], [4.353, 0.405, 38.4]], "species": ["Si", "Cr", "Cr", "Cr", "Cr", "Cr", "Si", "Cr", "Si", "Cr", "Si", "Cr", "Cr", "Cr", "Cr", "Cr", "Cr", "Cr", "Cr", "Cr", "Cr", "Cr", "Si", "Si", "Si", "Si", "Cr", "Cr", "Be", "Te", "Te", "Te", "Te", "Te", "Be", "Be", "Be", "Te", "Te", "Te", "Te", "Te", "Be", "Be", "Be", "Be", "Be", "Te", "Te", "Te", "Te", "Te", "Be", "Be", "Be", "Be", "Be", "Te", "Te", "Te", "Te", "Te", "Be", "Be", "Be", "Be", "Be", "Te", "Te", "Te", "Te", "Te", "Be", "Be", "Be", "Be", "Be", "Te", "Te", "Te", "Te", "Te", "Be", "Be", "Be", "Be", "Be", "Te", "Te", "Te", "Te", "Te", "Be", "Be", "Be", "Be", "Be", "Te", "Te", "Te", "Te", "Te", "Be", "Be", "Be", "Be", "Te", "Te", "Te", "Te", "Te", "Be", "Cr", "Si", "Si", "Cr", "Si", "Cr", "Cr", "Si", "Cr", "Cr", "Cr", "Cr", "Cr", "Cr", "Cr", "Cr", "Cr", "Si", "Cr", "Si", "Si", "Si", "Cr", "Cr", "Cr", "Cr", "Cr", "Cr", "Cr", "Cr", "Cr", "Cr", "Si", "Si", "Si", "Si", "Cr", "Cr", "Cr", "Cr", "Cr", "Cr", "Cr", "Cr", "Cr", "Cr", "Cr", "Cr", "Si", "Si", "Si", "Si", "Cr", "Cr", "Cr", "Cr", "Cr", "Cr", "Cr", "Cr", "Cr", "Cr", "Cr", "Cr"], "cartesian_positions_angstrom": [[-5.244, 3.95, -15.839], [-6.75, 5.962, -15.828], [-0.762, 7.955, -15.805], [-1.77, 5.948, -15.817], [-7.761, 3.944, -15.8], [-5.768, 7.95, -15.801], [0.747, 5.967, -15.801], [-2.759, 3.944, -15.795], [-1.281, 1.95, -15.791], [-4.763, 9.964, -15.747], [-3.292, 7.957, -15.743], [-3.765, 1.944, -15.742], [-0.246, 3.942, -14.73], [-2.269, 9.963, -14.558], [1.74, 7.968, -14.539], [-4.274, 5.94, -14.525], [-6.293, 4.465, -13.766], [-2.17, 7.385, -13.707], [-0.201, 1.443, -13.69], [-0.331, 6.494, -13.684], [1.753, 5.383, -13.642], [-4.302, 3.486, -13.639], [-2.201, 4.884, -13.629], [-6.308, 6.976, -13.615], [-4.271, 11.002, -13.522], [-0.283, 8.943, -13.53], [-2.241, 2.479, -13.5], [-4.333, 8.481, -13.494], [-0.235, 3.99, -12.461], [-3.802, 6.401, -11.799], [-3.962, 2.376, -11.308], [-0.469, 1.945, -11.246], [0.201, 5.98, -11.14], [-4.012, 9.856, -11.134], [-1.831, 6.011, -9.728], [-1.987, 10.061, -9.778], [2.104, 5.981, -9.567], [-6.011, 4.084, -8.554], [-2.032, 3.999, -8.54], [-1.974, 8.027, -8.463], [-6.001, 7.868, -8.497], [2.016, 8.088, -8.47], [-4.03, 4.023, -7.135], [0.006, 4.008, -7.118], [-3.985, 11.994, -7.104], [-4.072, 8.005, -7.058], [0.079, 7.999, -7.039], [0.002, 10.026, -5.657], [-4.002, 5.998, -5.649], [-3.997, 10.006, -5.645], [-0.001, 2.002, -5.658], [-0.003, 5.992, -5.644], [2.001, 6.004, -4.245], [-2.001, 2.001, -4.245], [-2.001, 6.004, -4.245], [-2.001, 10.006, -4.245], [-6.004, 6.004, -4.245], [2.001, 8.005, -2.83], [-2.001, 4.002, -2.83], [-2.001, 8.005, -2.83], [-6.004, 4.002, -2.83], [-6.004, 8.005, -2.83], [-4.002, 8.005, -1.415], [0.0, 0.0, -1.415], [0.0, 4.002, -1.415], [0.0, 8.005, -1.415], [-4.002, 4.002, -1.415], [-4.002, 10.006, 0.0], [0.0, 2.001, 0.0], [0.0, 6.004, 0.0], [0.0, 10.006, 0.0], [-4.002, 6.004, 0.0], [-2.001, 6.004, 1.415], [-2.001, 10.006, 1.415], [-6.004, 6.004, 1.415], [2.001, 6.004, 1.415], [-2.001, 2.001, 1.415], [-2.001, 8.005, 2.83], [-6.004, 4.002, 2.83], [-6.004, 8.005, 2.83], [2.001, 8.005, 2.83], [-2.001, 4.002, 2.83], [0.0, 4.002, 4.245], [0.0, 8.005, 4.245], [-4.002, 4.002, 4.245], [-4.002, 8.005, 4.245], [4.002, 8.005, 4.245], [0.011, 5.999, 5.657], [-0.002, 10.002, 5.648], [-4.001, 6.009, 5.651], [-4.007, 9.999, 5.669], [-0.011, 2.005, 5.655], [-1.992, 10.002, 7.06], [-6.007, 6.081, 7.074], [-1.997, 5.947, 7.072], [-2.018, 2.065, 7.086], [1.999, 5.914, 7.118], [-6.034, 4.021, 8.435], [-1.9, 4.016, 8.501], [1.96, 7.992, 8.483], [-1.98, 7.991, 8.518], [1.942, 3.974, 8.576], [-3.951, 4.106, 9.678], [-4.032, 11.869, 9.832], [-4.036, 7.961, 9.855], [-0.001, 8.15, 9.908], [-3.976, 2.223, 11.151], [-3.744, 5.961, 11.287], [-4.247, 9.932, 11.255], [0.034, 1.704, 11.383], [-0.141, 6.52, 11.981], [-1.967, 2.295, 12.565], [-2.386, 6.317, 13.673], [-2.874, 10.344, 13.641], [-4.94, 6.377, 13.681], [2.625, 6.423, 13.678], [-0.974, 4.295, 13.758], [-4.409, 2.295, 13.767], [-0.459, 0.324, 13.775], [1.145, 8.41, 13.798], [-3.39, 4.376, 13.764], [0.627, 2.469, 13.806], [-1.336, 8.394, 13.829], [1.533, 4.279, 13.858], [-5.913, 4.345, 14.668], [-3.885, 8.345, 14.675], [0.104, 6.347, 14.731], [-1.918, 2.366, 14.851], [-3.894, 10.853, 15.882], [-1.909, 7.336, 15.906], [-3.918, 5.855, 15.889], [0.101, 1.351, 15.921], [2.117, 5.376, 15.908], [-3.923, 3.357, 15.93], [-1.914, 4.856, 15.935], [-1.908, 9.857, 15.918], [2.099, 7.86, 15.956], [-5.906, 6.859, 15.936], [0.099, 8.855, 15.96], [0.084, 3.866, 15.961], [0.098, 6.356, 16.996], [-3.901, 8.354, 16.962], [-1.91, 2.356, 17.045], [-5.911, 4.354, 16.978], [1.094, 8.353, 18.174], [-2.908, 10.362, 18.134], [-0.908, 4.363, 18.163], [-4.906, 6.352, 18.139], [2.6, 6.356, 18.147], [-1.408, 8.36, 18.142], [0.595, 2.354, 18.153], [-3.41, 4.357, 18.151], [-0.404, 0.351, 18.152], [-4.41, 2.354, 18.16], [1.599, 4.353, 18.142], [-2.41, 6.357, 18.142], [0.097, 6.353, 19.274], [-3.908, 8.356, 19.238], [-1.908, 2.352, 19.287], [-5.91, 4.353, 19.265], [2.09, 5.353, 20.372], [-1.898, 7.357, 20.364], [0.1, 1.358, 20.394], [-3.914, 3.352, 20.395], [0.095, 8.863, 20.401], [-3.91, 10.861, 20.375], [-1.918, 4.856, 20.378], [-5.913, 6.857, 20.379], [2.098, 7.86, 20.4], [-1.906, 9.858, 20.382], [0.1, 3.846, 20.378], [-3.907, 5.854, 20.378], [0.101, 6.364, 21.538], [-3.904, 8.354, 21.491], [-1.912, 2.341, 21.566], [-5.91, 4.359, 21.554]]}, "structure_relaxed_in_r2scan": {"lattice_angstrom": [[4.002, 8.005, 0.0], [-8.005, 4.002, 0.0], [4.316, 0.222, 38.31]], "species": ["Si", "Cr", "Cr", "Cr", "Cr", "Cr", "Si", "Cr", "Si", "Cr", "Si", "Cr", "Cr", "Cr", "Cr", "Cr", "Cr", "Cr", "Cr", "Cr", "Cr", "Cr", "Si", "Si", "Si", "Si", "Cr", "Cr", "Be", "Te", "Te", "Te", "Te", "Te", "Be", "Be", "Be", "Te", "Te", "Te", "Te", "Te", "Be", "Be", "Be", "Be", "Be", "Te", "Te", "Te", "Te", "Te", "Be", "Be", "Be", "Be", "Be", "Te", "Te", "Te", "Te", "Te", "Be", "Be", "Be", "Be", "Be", "Te", "Te", "Te", "Te", "Te", "Be", "Be", "Be", "Be", "Be", "Te", "Te", "Te", "Te", "Te", "Be", "Be", "Be", "Be", "Be", "Te", "Te", "Te", "Te", "Te", "Be", "Be", "Be", "Be", "Be", "Te", "Te", "Te", "Te", "Te", "Be", "Be", "Be", "Be", "Te", "Te", "Te", "Te", "Te", "Be", "Cr", "Si", "Si", "Cr", "Si", "Cr", "Cr", "Si", "Cr", "Cr", "Cr", "Cr", "Cr", "Cr", "Cr", "Cr", "Cr", "Si", "Cr", "Si", "Si", "Si", "Cr", "Cr", "Cr", "Cr", "Cr", "Cr", "Cr", "Cr", "Cr", "Cr", "Si", "Si", "Si", "Si", "Cr", "Cr", "Cr", "Cr", "Cr", "Cr", "Cr", "Cr", "Cr", "Cr", "Cr", "Cr", "Si", "Si", "Si", "Si", "Cr", "Cr", "Cr", "Cr", "Cr", "Cr", "Cr", "Cr", "Cr", "Cr", "Cr", "Cr"], "cartesian_positions_angstrom": [[-5.247, 4.043, -15.8], [-6.761, 6.031, -15.808], [-0.747, 8.049, -15.792], [-1.747, 6.06, -15.806], [-7.752, 4.063, -15.77], [-5.754, 8.064, -15.783], [0.76, 6.065, -15.757], [-2.755, 4.035, -15.776], [-1.284, 2.052, -15.764], [-4.754, 10.045, -15.736], [-3.262, 8.046, -15.706], [-3.747, 2.056, -15.721], [-0.233, 4.052, -14.663], [-2.252, 10.042, -14.519], [1.758, 8.035, -14.517], [-4.262, 6.059, -14.511], [-6.256, 4.526, -13.663], [-2.105, 7.475, -13.626], [-0.239, 1.556, -13.674], [-0.355, 6.614, -13.63], [1.799, 5.46, -13.58], [-4.357, 3.674, -13.588], [-2.21, 4.954, -13.6], [-6.304, 7.04, -13.593], [-4.261, 11.084, -13.482], [-0.222, 9.065, -13.502], [-2.147, 2.554, -13.419], [-4.354, 8.561, -13.461], [-0.184, 4.031, -12.386], [-3.763, 6.477, -11.759], [-4.034, 2.497, -11.308], [-0.507, 1.959, -11.179], [0.211, 6.037, -11.116], [-4.025, 9.986, -11.117], [-1.877, 6.026, -9.782], [-2.012, 10.048, -9.718], [2.098, 6.001, -9.56], [-6.026, 4.091, -8.533], [-2.046, 4.008, -8.546], [-1.977, 8.017, -8.46], [-5.989, 7.896, -8.492], [2.014, 8.079, -8.428], [-4.042, 4.014, -7.115], [0.012, 4.009, -7.119], [-3.992, 12.007, -7.067], [-4.061, 8.003, -7.046], [0.056, 8.002, -7.021], [0.001, 10.023, -5.656], [-4.003, 5.996, -5.654], [-3.999, 10.006, -5.646], [0.0, 2.018, -5.66], [-0.005, 5.99, -5.651], [2.001, 6.004, -4.245], [-2.001, 2.001, -4.245], [-2.001, 6.004, -4.245], [-2.001, 10.006, -4.245], [-6.004, 6.004, -4.245], [2.001, 8.005, -2.83], [-2.001, 4.002, -2.83], [-2.001, 8.005, -2.83], [-6.004, 4.002, -2.83], [-6.004, 8.005, -2.83], [-4.002, 8.005, -1.415], [0.0, 0.0, -1.415], [0.0, 4.002, -1.415], [0.0, 8.005, -1.415], [-4.002, 4.002, -1.415], [-4.002, 10.006, 0.0], [0.0, 2.001, 0.0], [0.0, 6.004, 0.0], [0.0, 10.006, 0.0], [-4.002, 6.004, 0.0], [-2.001, 6.004, 1.415], [-2.001, 10.006, 1.415], [-6.004, 6.004, 1.415], [2.001, 6.004, 1.415], [-2.001, 2.001, 1.415], [-2.001, 8.005, 2.83], [-6.004, 4.002, 2.83], [-6.004, 8.005, 2.83], [2.001, 8.005, 2.83], [-2.001, 4.002, 2.83], [0.0, 4.002, 4.245], [0.0, 8.005, 4.245], [-4.002, 4.002, 4.245], [-4.002, 8.005, 4.245], [4.002, 8.005, 4.245], [0.009, 5.997, 5.663], [0.005, 10.003, 5.652], [-4.002, 6.011, 5.649], [-4.007, 10.003, 5.668], [-0.006, 2.012, 5.658], [-1.99, 10.006, 7.04], [-6.002, 6.084, 7.058], [-2.003, 5.944, 7.056], [-2.011, 2.076, 7.077], [2.005, 5.917, 7.102], [-6.037, 4.029, 8.421], [-1.912, 4.028, 8.512], [1.981, 7.997, 8.462], [-1.961, 7.988, 8.499], [1.95, 3.978, 8.577], [-3.972, 4.089, 9.664], [-4.021, 11.913, 9.811], [-4.006, 7.985, 9.789], [0.027, 8.127, 9.88], [-4.095, 2.197, 11.131], [-3.778, 5.98, 11.276], [-4.15, 9.952, 11.244], [-0.017, 1.825, 11.29], [-0.081, 6.465, 11.877], [-2.039, 2.181, 12.453], [-2.31, 6.269, 13.58], [-2.881, 10.296, 13.586], [-4.94, 6.282, 13.592], [2.566, 6.374, 13.592], [-1.008, 4.204, 13.686], [-4.387, 2.278, 13.722], [-0.537, 0.218, 13.656], [1.056, 8.312, 13.737], [-3.438, 4.244, 13.692], [0.62, 2.395, 13.759], [-1.428, 8.285, 13.712], [1.469, 4.157, 13.755], [-5.949, 4.289, 14.61], [-3.918, 8.269, 14.604], [0.059, 6.219, 14.663], [-1.937, 2.266, 14.749], [-3.946, 10.777, 15.838], [-1.936, 7.254, 15.84], [-3.932, 5.761, 15.82], [0.068, 1.253, 15.853], [2.086, 5.274, 15.822], [-3.961, 3.269, 15.892], [-1.963, 4.766, 15.87], [-1.937, 9.767, 15.871], [2.071, 7.777, 15.901], [-5.946, 6.768, 15.893], [0.044, 8.778, 15.914], [0.071, 3.768, 15.92], [0.071, 6.264, 16.92], [-3.936, 8.27, 16.886], [-1.939, 2.27, 16.971], [-5.943, 4.275, 16.912], [1.065, 8.266, 18.103], [-2.941, 10.275, 18.067], [-0.94, 4.279, 18.091], [-4.931, 6.266, 18.067], [2.566, 6.261, 18.087], [-1.438, 8.269, 18.087], [0.565, 2.264, 18.102], [-3.441, 4.272, 18.1], [-0.429, 0.27, 18.097], [-4.444, 2.266, 18.112], [1.576, 4.274, 18.087], [-2.441, 6.272, 18.082], [0.067, 6.271, 19.213], [-3.935, 8.268, 19.174], [-1.936, 2.269, 19.233], [-5.942, 4.272, 19.207], [2.063, 5.271, 20.32], [-1.927, 7.272, 20.312], [0.069, 1.276, 20.344], [-3.939, 3.267, 20.339], [0.073, 8.773, 20.333], [-3.93, 10.775, 20.309], [-1.942, 4.77, 20.311], [-5.938, 6.772, 20.305], [2.062, 7.779, 20.323], [-1.937, 9.778, 20.315], [0.068, 3.766, 20.307], [-3.941, 5.772, 20.311], [0.066, 6.277, 21.494], [-3.929, 8.276, 21.44], [-1.949, 2.254, 21.522], [-5.934, 4.266, 21.5]]}}], "notes_on_the_results": {"notes": ["in cell 1 the two interfaces together are rich in the semiconductor's anions, as the search could choose among a face's endings and add atoms; a real contact with fewer to draw on could have another barrier", "at hole barriers under 0.00 eV the Fermi level is inside r²SCAN's own valence band, whose holes may hold the barrier up", "the search could add or remove atoms at the chemical potentials given, as if from a reservoir, and the interface energy includes what that gained; had the two crystals been their only source, with pure elements left over, the same cells would give 2.87 J/m², or less if those elements reacted in turn"]}, "run_times": ["structure search with the learned potential PET-MAD (176 atoms): 1,181 s on 16 vCPUs (Intel Xeon).", "r²SCAN relaxation in our DFT code (176 atoms): 611 s on 16 vCPUs (Intel Xeon).", "r²SCAN single point in our DFT code (176 atoms): 673 s on 60 vCPUs (AMD EPYC)."]}